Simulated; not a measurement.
{"formula": "Au2AgGa", "space_group": "P4/mmm", "property": "optical response and colour of a metal", "method": {"name": "r²SCAN", "program": "dft", "known_error": "In our tests on 21 metals, its reflectance near 633 nm missed the measured one by 4 percentage points in the median, but by 19 to 28 in copper, TiN and AuAl₂, and in an earlier test by 38 in VN."}, "notes": ["The spectrum is that of independent particles, without local fields or spin–orbit coupling. The free electrons' damping isn't calculated, but taken as 0.1 eV. The transitions between bands are smeared by 0.1 eV, and their lifetimes, which would smooth peaks and dips, are left out.", "A reflectance is a flat surface's at normal incidence, and the colour is that of its mirror reflection in daylight. They and ε are means over polarisations. The film is free-standing and has that mean ε, and the sunlight is AM1.5G. The sphere is far smaller than the wavelength, and a value for a range is a mean over photon energy.", "r²SCAN puts the filled d bands of Au and Ag too high, so any transitions from them begin too low, in a true metal by some tenths of an eV.", "The lowest plasmon is taken as the first energy at which ε₁ rises through zero with an ε₂ under 2, or under 5 if that zero is sharp."], "values": {"unscreened_plasma_energy_of_free_electrons_eV": 7.81, "least_unscreened_plasma_energy_over_polarisations_eV": 7.37, "polarisation_of_plasmon_and_onset": "none, as they are those of the mean ε", "lowest_plasmon_eV": null, "interband_onset_eV": null, "reflectance_percent": {"450 nm": 66, "550 nm": 70, "633 nm": 72, "650 nm": 72}, "permittivity_at_633_nm": {"ε1": -14, "ε2": 16}, "interband_ε2": {"0.5 eV": 44, "0.75 eV": 46, "1 eV": 24, "1.25 eV": 23, "1.5 eV": 19, "2 eV": 15, "3 eV": 7.6, "5 eV": 4.6}, "plasmonic_quality_−ε1/ε2_at_633_nm": 0.9, "colour_CIELAB": {"L*": 87, "a*": 0, "b*": 3, "C*": 3}, "sunlight_absorbed_by_an_opaque_piece_percent": 24, "daylight_through_a_10_nm_film_percent": 26, "width_of_hyperbolic_range_eV": 0.0, "absorption_of_a_small_sphere_in_water_um2_per_um3": {"400 to 700 nm": 18, "700 to 1350 nm": 3.1}, "mean_interband_ε2_from_800_to_2500_nm": 31}, "structure": {"cell": {"a": 4.5, "c": 3.376}, "sites": [["Au", "2e", 0, 0.5, 0.5], ["Ag", "1a", 0, 0, 0], ["Ga", "1c", 0.5, 0.5, 0]], "relaxed_in": "r²SCAN", "starting_structure": "a calculated one from the Alexandria database"}, "ground_state": {"method": "r²SCAN", "program": "dft", "energy_above_hull_meV_per_atom": 86, "magnetic_order": "none"}, "notes_on_the_results": {"notes": ["The free electrons' plasma energy is 7.81 eV (8.0 across c and 7.4 along c). The mean ε₁ first rises through zero at 10.17 eV, but with an ε₂ of 2.4 that is too damped to count as a plasmon. With such a loss a zero counts only if its width is under a fifth of its energy, and this one's width is more than that energy. The mean ε has no plasmon up to 21 eV.", "Up to 8 eV, the mean ε₂ of the transitions between bands has a local peak of 50 at 0.6 eV. It is already over 1 at 0.3 eV, the lowest energy that is looked at, so no onset is given.", "At 633 nm, by axis, ε is −12 + 18i across c and −18 + 12i along c. Depending on the polarisation, it reflects 68% across c and 79% along c, a contrast of 11 points.", "The absorption of a small sphere of it in water has no strong, clear peak between 0.5 and 5 eV, but rises to 96 μm² per μm³ by 5 eV. The sphere's plasmon needs ε₁ near −3.5 and a small ε₂.", "From 5.54 eV to 5.78 eV, ε₁ is negative for one polarisation and positive for another. But to count as hyperbolic it has to be larger in size than ε₂ in both, and no such range is 0.05 eV wide. Within that stretch it comes nearest at 5.68 eV, where ε is −0.42 + 4.1i across c and 0.22 + 5.1i along c."]}, "run_times": {"this_property": ["r²SCAN single point with independent-particle optics (4 atoms, 882 k-points, 441-point k-mesh for the optics, 57 bands, k·p interpolation between the k-points): 31 s on 4 vCPUs (Intel Xeon)."]}}